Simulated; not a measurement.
{"formula": "Y5AsTe4", "space_group": "I4/mmm", "property": "electric field gradients and quadrupole couplings", "method": {"name": "r²SCAN+rVV10", "program": "dft", "known_error": "In our tests on 74 crystals, 83 quadrupole couplings of various elements lay typically 10% from the measured ones, and within 25% four times in five, though small ones can be far off."}, "notes": ["The gradients are for atoms at rest. Vzz is the tensor's principal value of largest size. A coupling is the size of eQVzz/h, for the isotope's tabulated quadrupole moment Q (Stone, IAEA, INDC(NDS)-0833, 2021). A site's number counts its element's sites in the structure's order.", "Spin–orbit coupling is left out, which can move the gradients at and beside Te. In our tests it moved some heavy elements' by next to nothing, and Bi's in Bi₂Se₃ by over half."], "structure": {"cell": {"a": 4.24, "c": 31.24}, "sites": [["Y", "2a", 0, 0, 0], ["Y", "4e", 0, 0, 0.2111], ["Y", "4e", 0, 0, 0.4118], ["As", "2b", 0, 0, 0.5], ["Te", "4e", 0, 0, 0.1021], ["Te", "4e", 0, 0, 0.3095]], "relaxed_in": "r²SCAN+rVV10", "starting_structure": "a calculated one from the Alexandria database"}, "values": {"sites": {"Y1": {"Vzz_1e21_V_per_m2": 3.63, "asymmetry": 0.0}, "Y2": {"Vzz_1e21_V_per_m2": 3.77, "asymmetry": 0.0}, "Y3": {"Vzz_1e21_V_per_m2": -1.35, "asymmetry": 0.0}, "As": {"Vzz_1e21_V_per_m2": -7.02, "asymmetry": 0.0, "Vzz_axis": "along c (towards a neighbouring Y)", "isotope": "75As", "quadrupole_coupling_size_MHz": 52.8, "highest_NQR_line_MHz": 26.4}, "Te1": {"Vzz_1e21_V_per_m2": 6.02, "asymmetry": 0.0}, "Te2": {"Vzz_1e21_V_per_m2": 4.56, "asymmetry": 0.0}}}, "ground_state": {"method": "r²SCAN+rVV10", "program": "dft", "energy_above_hull_meV_per_atom": 35, "magnetic_order": "none"}, "notes_on_the_results": {"notes": ["By Löwdin's projections, As's p orbital along the axis of Vzz holds 1.38 electrons, and the two across it 1.35 each on average. These counts move charge from anions to cations, so they compare only between sites with like neighbours, and to about 0.03 electron. In our tests an imbalance of under 0.2 electron followed the gradient poorly.", "At Y1, Y2, Y3, Te1 and Te2, a coarser mesh of k-points may change the gradient by up to a quarter, or by 0.04 × 10²¹ V/m² where it is small."]}, "run_times": {"this_property": ["r²SCAN+rVV10 single point with electric field gradients, 2 runs (10 atoms): 12 s (675 k-points) and 17 s (1,600 k-points) on 16 vCPUs (AMD EPYC).", "r²SCAN+rVV10 single point (10 atoms, 324 k-points): 37 s on 4 vCPUs (AMD EPYC).", "Together these used 10 vCPU-minutes."]}}